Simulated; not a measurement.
{"formula": "Ba9As4S15", "space_group": "R3m", "property": "band gap under pressure", "method": {"name": "r²SCAN+rVV10, from cells of slightly less and more volume with the shape and atoms relaxed, at 0 K", "program": "dft", "known_error": "In our tests of r²SCAN on nine mostly stiff crystals without moments, the gap's dE/d ln V was on average 1.0 eV from the measured one and its dE/dP 7 meV per GPa, though a soft crystal's error per GPa can be many times that."}, "notes": ["The remaining notes are on the crystal's structure and ground state.", "The gap in r²SCAN+rVV10 is typically 20 to 30% too narrow, by our tests."], "caution": "Some of these results are doubtful; see the notes after them.", "structure": {"cell": {"a": 18.837, "c": 8.073}, "sites": [["Ba", "9b", 0.0854, 0.9146, 0], ["Ba", "18c", 0.1063, 0.4251, 0.1574], ["As", "3a", 0, 0, 0.5994], ["As", "9b", 0.1937, 0.8063, 0.7281], ["S", "9b", 0.1468, 0.8532, 0.2972], ["S", "9b", 0.2514, 0.7486, 0.8905], ["S", "9b", 0.2711, 0.7289, 0.3926], ["S", "18c", 0.02, 0.4188, 0.5018]], "relaxed_in": "r²SCAN+rVV10", "starting_structure": "a guess, made by putting other elements into another crystal's structure, and relaxing or resizing it with learned potentials"}, "values": {"gap_slope_with_pressure_meV_per_GPa": -14.8, "gap_slope_with_log_volume_eV": 0.53, "least_direct_gap_slope_with_log_volume_eV": 0.45, "hydrostatic_bulk_modulus_GPa": 35.9}, "ground_state": {"method": "r²SCAN+rVV10", "program": "dft", "energy_above_hull_meV_per_atom": 7, "band_gap_eV": 2.14, "magnetic_order": "none"}, "notes_on_the_results": {"notes": ["With 2% less and more volume (steps of 0.02 in ln V), and the shape and atoms relaxed, the pressure changes by +0.75 and −0.69 GPa, which is a bulk modulus of 35.9 GPa. Each 1% of volume changes a by 0.32% and c by 0.35%.", "The r²SCAN+rVV10 gap changes by −10 meV when squeezed and by +11 meV when stretched, so dE/d ln V is 0.53 eV and dE/dP is −14.8 meV per GPa.", "The least direct gap changes by −7 meV when squeezed and by +10 meV when stretched, so its dE/d ln V is 0.45 eV and its dE/dP is −12.4 meV per GPa.", "A slope of under 1 eV in the volume is within the method's error, so even its sign is unsure."]}, "run_times": {"this_property": ["r²SCAN+rVV10 relaxation in a fixed cell, 5 runs (28 atoms, 54 k-points): from 24 s (1 step) to 43 s (4 steps) on 16 vCPUs (AMD EPYC), summing to 2.9 min.", "r²SCAN+rVV10 single point with band energies, 3 runs (28 atoms, 3×3×3 k-mesh, bands at 21 k-points): 22 to 25 s each on 16 vCPUs (AMD EPYC), summing to 69 s.", "Together these used 65 vCPU-minutes."]}}